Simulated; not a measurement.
{"formula": "MoNiIr", "space_group": "P2_1/m", "property": "Mössbauer parameters", "of": {"nucleus": "193Ir"}, "method": {"name": "r²SCAN", "program": "dft", "known_error": "These runs use's own PAW data, which differ from the ground state's."}, "notes": ["Spin–orbit coupling is left out, which can move the gradients at and beside Ir. In our tests it moved some heavy elements' by next to nothing, and Bi's in Bi₂Se₃ by over half."], "values": {"sites": {"Ir": {"isomer_shift_mm_per_s": 1.3, "quadrupole_splitting_mm_per_s": -1.27, "Vzz_1e21_V_per_m2": -7.68, "asymmetry": 0.65, "Vzz_axis": "at 77° to its shortest bond (to Mo)"}}}, "structure": {"cell": {"a": 4.612, "b": 4.313, "c": 4.645, "beta": 119.61}, "sites": [["Mo", "2e", 0.1834, 0.25, 0.1845], ["Ni", "2e", 0.8444, 0.25, 0.4976], ["Ir", "2e", 0.4916, 0.25, 0.8246]], "relaxed_in": "r²SCAN", "starting_structure": "a calculated one from the Alexandria database"}, "ground_state": {"method": "r²SCAN", "program": "dft", "energy_above_hull_meV_per_atom": 17, "magnetic_order": "none"}, "notes_on_the_results": {"notes": ["The parameters are for atoms at rest. Velocities are for the γ ray of 73 keV. The splitting has the sign of eQVzz, for the ground level's tabulated quadrupole moment Q of +751 mb (Stone, IAEA, INDC(NDS)-0833, 2021).", "By Löwdin's projections in the DFT code, Ir's d orbitals hold 7.88 electrons, and dxy + dx²−y² − (dxz + dyz)/2 − dz² is −0.07, with z along the axis of Vzz. These counts move charge from anions to cations, so they compare only between sites with like neighbours, and to about 0.03 electron. A positive imbalance makes Vzz more positive, but uneven p orbitals, which aren't counted, often outweigh it.", "The isomer shift is against Ir metal, from the density at the nucleus by a straight line that is fitted to the measured shifts of 7 sites. So few sites make the known error itself unsure, and five of them are complex ions, which we calculated in salts of our own choice."]}, "run_times": {"this_property": ["r²SCAN single point with electric field gradients (6 atoms, 4,800 k-points): 29 s on 16 vCPUs (Intel Xeon).", "r²SCAN single point with electric field gradients on a coarser k-mesh as a check (6 atoms, 2,304 k-points): 2.5 min on 4 vCPUs (Intel Xeon).", "r²SCAN single point (6 atoms, 1,080 k-points): 37 s on 4 vCPUs (AMD EPYC).", "Together these used 20 vCPU-minutes."]}}